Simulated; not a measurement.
{"formula": "Rb2HfCl4F2", "space_group": "C2/m", "property": "electric field gradients and quadrupole couplings", "method": {"name": "r²SCAN+rVV10", "program": "dft", "known_error": "In our tests on 74 crystals, 83 quadrupole couplings of various elements lay typically 10% from the measured ones, and within 25% four times in five, though small ones can be far off."}, "notes": ["The gradients are for atoms at rest. Vzz is the tensor's principal value of largest size. A coupling is the size of eQVzz/h, for the isotope's tabulated quadrupole moment Q (Stone, IAEA, INDC(NDS)-0833, 2021).", "Spin–orbit coupling is left out, which can move the gradients at and beside Hf. In our tests it moved some heavy elements' by next to nothing, and Bi's in Bi₂Se₃ by over half.", "The remaining notes are on the crystal's structure and ground state.", "The gap of a halide in r²SCAN+rVV10 is typically 25 to 35% too narrow, by our tests."], "caution": "Some of these results are doubtful; see the notes after them.", "structure": {"cell": {"a": 11.284, "b": 7.103, "c": 5.592, "beta": 101.02}, "sites": [["Rb", "4i", 0.332, 0, 0.6746], ["Hf", "2a", 0, 0, 0], ["Cl", "8j", 0.0988, 0.2487, 0.7994], ["F", "4i", 0.1395, 0, 0.2727]], "relaxed_in": "r²SCAN+rVV10", "starting_structure": "a calculated one from the Alexandria database"}, "values": {"sites": {"Rb": {"Vzz_1e21_V_per_m2": 2.68, "asymmetry": 0.81, "isotope": "87Rb", "quadrupole_coupling_size_MHz": 8.67, "highest_NQR_line_MHz": 4.79}, "Hf": {"Vzz_1e21_V_per_m2": -39.2, "asymmetry": 0.04, "isotope": "177Hf", "quadrupole_coupling_size_MHz": 3194, "highest_NQR_line_MHz": 684}, "Cl": {"Vzz_1e21_V_per_m2": 6.55, "asymmetry": 0.42, "Vzz_axis": "towards a neighbouring Hf", "isotope": "35Cl", "quadrupole_coupling_size_MHz": 12.9, "highest_NQR_line_MHz": 6.65}, "F": {"Vzz_1e21_V_per_m2": 2.13, "asymmetry": 0.69}}}, "ground_state": {"method": "r²SCAN+rVV10", "program": "dft", "energy_above_hull_meV_per_atom": 22, "magnetic_order": "none"}, "notes_on_the_results": {"notes": ["By Löwdin's projections, Cl's p orbital along the axis of Vzz holds 1.77 electrons, and the two across it 1.89 each on average. These counts move charge from anions to cations, so they compare only between sites with like neighbours, and to about 0.03 electron. In our tests an imbalance of under 0.2 electron followed the gradient poorly.", "Where the asymmetry is near 1, Vzz's sign and axis say little."]}, "run_times": {"this_property": ["r²SCAN+rVV10 single point with electric field gradients (9 atoms, 192 k-points): 25 s on 4 vCPUs (Intel Xeon).", "r²SCAN+rVV10 single point (9 atoms, 192 k-points): 24 s on 4 vCPUs (Intel Xeon).", "Together these used 3.3 vCPU-minutes."]}}